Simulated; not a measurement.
{"formula": "LaY3Sc4O12", "space_group": "Pm", "property": "dielectric response", "method": {"name": "r²SCAN perturbation theory, at 0 K", "program": "dft", "known_error": "In our tests against measurements, in r²SCAN, electronic permittivities under 5, in transition metals' compounds, were typically 10% off (4 crystals), and static ones from 20 to 40 were 16% off (20, mostly measured at room temperature)."}, "notes": ["The indices and the reflectance, at normal incidence, hold well below the gap and above the vibrations, and the polarisability is by Clausius and Mossotti's relation. A single permittivity is a mean over directions, and the single index and the reflectance follow from the mean electronic permittivity. The principal indices are listed lowest first, and the birefringence is their spread.", "Tensors have x along a and y in the plane of a and b, and a Born tensor is that of the atom at its site's listed position, with a row for each direction of the field. An element's sites are numbered in the structure's order.", "The listed frequencies are harmonic, at Γ and transverse, with each degenerate set given once. Stability away from Γ wasn't calculated.", "The static permittivity is for a cell that keeps its shape, so it leaves out any part from a piezoelectric strain.", "The remaining notes are on the crystal's structure and ground state.", "The gap in r²SCAN is typically 20 to 30% too narrow, by our tests."], "structure": {"cell": {"a": 5.485, "b": 7.959, "c": 5.741, "beta": 90.03}, "sites": [["La", "1a", -0.0026, 0, -0.0031], ["Y", "1a", 0.4645, 0, 0.5071], ["Y", "1b", 0.5029, 0.5, 0.3874], ["Y", "1b", 0.9655, 0.5, 0.8802], ["Sc", "2c", 0.4833, 0.255, 0.9462], ["Sc", "2c", 0.9872, 0.2538, 0.4437], ["O", "1a", 0.5825, 0, 0.8931], ["O", "1a", 0.8588, 0, 0.4116], ["O", "1b", 0.115, 0.5, 0.5], ["O", "1b", 0.3539, 0.5, 0.0059], ["O", "2c", 0.1847, 0.1944, 0.7431], ["O", "2c", 0.3008, 0.1888, 0.2579], ["O", "2c", 0.6844, 0.3206, 0.645], ["O", "2c", 0.7941, 0.3178, 0.139]], "relaxed_in": "r²SCAN", "starting_structure": "a calculated one from the Materials Project"}, "values": {"static_permittivity": 27.3, "electronic_permittivity": 4.42, "ionic_permittivity": 22.9, "refractive_index": 2.1, "principal_refractive_indices": [2.07, 2.114, 2.123], "birefringence": 0.053, "reflectance_below_the_gap": 0.126, "electronic_polarisability_Å3_per_formula_unit": 31.9, "static_permittivity_tensor": [[26.3, 0, -1.7], [0, 33.0, 0], [-1.7, 0, 22.6]], "electronic_permittivity_tensor": [[4.5, 0, 0.02], [0, 4.28, 0], [0.02, 0, 4.48]], "born_charges_e": [{"site": "La", "mean": 4.11, "tensor": [[4.36, 0, -0.33], [0, 3.79, 0], [-0.17, 0, 4.19]]}, {"site": "Y1", "mean": 3.78, "tensor": [[3.96, 0, 0.3], [0, 3.43, 0], [0.09, 0, 3.95]]}, {"site": "Y2", "mean": 3.83, "tensor": [[4.04, 0, 0.25], [0, 3.53, 0], [0.16, 0, 3.93]]}, {"site": "Y3", "mean": 3.78, "tensor": [[3.9, 0, -0.18], [0, 3.55, 0], [-0.08, 0, 3.91]]}, {"site": "Sc1", "mean": 3.98, "tensor": [[4.0, 0.19, -0.13], [0.12, 3.92, 0.16], [-0.06, 0.13, 4.01]]}, {"site": "Sc2", "mean": 3.98, "tensor": [[4.0, -0.19, 0.18], [-0.07, 3.86, 0.11], [0.13, 0.14, 4.08]]}, {"site": "O1", "mean": -2.68, "tensor": [[-2.82, 0, -0.39], [0, -3.03, 0], [-0.38, 0, -2.19]]}, {"site": "O2", "mean": -2.62, "tensor": [[-2.63, 0, 0.38], [0, -2.94, 0], [0.4, 0, -2.3]]}, {"site": "O3", "mean": -2.61, "tensor": [[-2.61, 0, 0.38], [0, -3.08, 0], [0.42, 0, -2.15]]}, {"site": "O4", "mean": -2.61, "tensor": [[-2.56, 0, -0.37], [0, -3.1, 0], [-0.42, 0, -2.17]]}, {"site": "O5", "mean": -2.67, "tensor": [[-2.76, -0.08, -0.42], [-0.12, -2.29, 0.33], [-0.45, 0.26, -2.96]]}, {"site": "O6", "mean": -2.6, "tensor": [[-2.67, 0, 0.38], [0.01, -2.21, 0.2], [0.4, 0.19, -2.91]]}, {"site": "O7", "mean": -2.59, "tensor": [[-2.72, 0.01, 0.39], [0.02, -2.15, 0.2], [0.41, 0.17, -2.89]]}, {"site": "O8", "mean": -2.59, "tensor": [[-2.67, 0.04, -0.42], [-0.01, -2.2, 0.2], [-0.45, 0.19, -2.9]]}], "infrared_active_frequencies_cm-1": [97, 112, 114, 120, 128, 139, 143, 146, 148, 166, 171, 191, 194, 215, 221, 227, 242, 248, 255, 277, 287, 288, 298, 300, 303, 318, 330, 336, 338, 342, 345, 364, 365, 373, 379, 379, 413, 425, 426, 431, 438, 446, 453, 460, 468, 471, 482, 485, 489, 499, 503, 529, 531, 554, 612, 659, 666], "permittivity_that_each_adds": [0.11, 0.43, 5.03, 0.3, 0.79, 0.69, 0.08, 0.31, 0.03, 0.12, 3.23, 0.44, 0.08, 1.69, 0.01, 0.02, 0.05, 0.02, 0.11, 0.71, 1.57, 0.59, 0.03, 0.3, 0.46, 0.16, 0.08, 0.55, 0.88, 0.56, 0.07, 0.06, 0.46, 0.38, 0.2, 1.18, 0.02, 0.18, 0.0, 0.27, 0.01, 0.04, 0.01, 0.01, 0.0, 0.17, 0.02, 0.0, 0.12, 0.0, 0.04, 0.0, 0.13, 0.03, 0.0, 0.0, 0.0], "other_optical_frequencies_cm-1": [], "highest_polar_longitudinal_frequency_cm-1": 695}, "ground_state": {"method": "r²SCAN", "program": "dft", "energy_above_hull_meV_per_atom": 20, "magnetic_order": "none"}, "notes_on_the_results": {"notes": ["Of the 22.9 that the ions add to the mean permittivity, 5.03 comes from the vibration at 114 cm⁻¹ (kinetic energy 57% O and 34% Y) and 3.23 from that at 171 cm⁻¹ (51% O, 24% Y, 15% La and 10% Sc). The lowest vibration that adds 0.1 or more is at 97 cm⁻¹ (47% Y, 33% O, 11% La and 10% Sc), and adds 0.11. The polar vibrations' mean frequency, weighted by what each adds and taken over inverse squares, is 168 cm⁻¹.", "The lowest optical vibration's kinetic energy is 47% Y, 33% O, 11% La and 10% Sc, and the highest one's 100% O."]}, "run_times": {"this_property": ["r²SCAN DFPT Γ-point phonons, permittivity and Born charges with their ground state (20 atoms, 36 k-points, further k-points of its own for the field's response): 3.3 min on 4 vCPUs (Intel Xeon 6975P-C)."]}}